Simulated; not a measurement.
{"formula": "FeRu2Rh9", "space_group": "P4/mmm", "property": "altermagnetism and spin splitting", "method": {"name": "r²SCAN", "program": "dft", "known_error": "Its classing of a given order agreed with a second analysis for all 137 antiferromagnets in our tests, so it is as sure as the calculated order and structure."}, "notes": ["In the calculated order, spins are opposed in half of the Fe–Fe pairs at 3.78 Å and in all at 5.35 Å. The real crystal's pattern can be another.", "The remaining notes are on the crystal's structure and ground state.", "r²SCAN puts the magnetic metals Cr, Fe and Co too low in energy beside many of their compounds, so one that has been made can seem unstable, most of all where that element is among its competing phases.", "r²SCAN can give a metal moments that are too large, or that the real one lacks, and can choose the wrong order."], "values": {"is_altermagnet": false, "largest_spin_moment_within_a_sphere_μB": 3.39}, "structure": {"cell": {"a": 3.784, "c": 11.403}, "sites": [["Fe", "1a", 0, 0, 0], ["Ru", "2g", 0, 0, 0.3303], ["Rh", "1c", 0.5, 0.5, 0], ["Rh", "2e", 0, 0.5, 0.5], ["Rh", "2h", 0.5, 0.5, 0.3346], ["Rh", "4i", 0, 0.5, 0.1675]], "relaxed_in": "r²SCAN", "starting_structure": "a calculated one from the Alexandria database"}, "ground_state": {"method": "r²SCAN", "program": "dft", "energy_above_hull_meV_per_atom": 33, "magnetic_order": "antiferromagnetic"}, "notes_on_the_results": {"notes": ["It isn't an altermagnet, since a translation takes one spin's atoms to the other's, which makes the two spins' bands the same at every k-point. None of the orders that were searched is one."]}}